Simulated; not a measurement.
{"formula": "RuRhPt2", "space_group": "I-4m2", "property": "orbital make-up of the electronic states", "method": {"name": "r²SCAN, with Löwdin's projections of the states", "program": "our DFT code", "known_error": "In our tests on 61 crystals, our DFT code and VASP agreed within 0.05 eV on a centre and 1 point on a share nine times in ten, but another choice of orbitals often changes a share by 10 to 60% of itself, and typically moves a centre by 0.1 eV, or by 0.3 for an early metal's d and 0.7 for a metal's p."}, "notes": ["Our DFT code projects the states on free atoms' orbitals, made orthogonal by Löwdin's method, and our own script averages over energy, so counts and shares are approximate.", "A shell's centre is the mean energy of the middle 80% of its filled states, over all its element's atoms, and its marks are the means around their 10% and 90% points. Its count includes its share of the bonds, so a formally empty shell has one too.", "Energies are from the Fermi level, and states are counted down to −12 eV. A shell may have gaps between its marks, so its centre is a mean and needn't be a level. Weight in a distant band can pull a mark far out, and the centre too.", "Densities of states are of both spins, and are converged to about 5%, except beside narrow peaks and in dips. Those at the Fermi level are averaged over about 0.1 eV, so beside a steep edge they take in its tail.", "The rest of the states lies in shells that aren't named, such as most elements' outer s, or in no orbital, as between the atoms. Most metals' empty p shells aren't projected on, so their neighbours' counts and shares take in part of that weight.", "These states are calculated without spin–orbit coupling, which would split Pt 5d."], "values": {"filled_shells": {"Ru 4d": {"electrons_per_atom": 7.2, "centre_eV": -2.89, "lower_mark_eV": -6.1, "upper_mark_eV": -0.6}, "Rh 4d": {"electrons_per_atom": 8.2, "centre_eV": -3.05, "lower_mark_eV": -6.0, "upper_mark_eV": -0.7}, "Pt 5d": {"electrons_per_atom": 8.8, "centre_eV": -3.98, "lower_mark_eV": -6.3, "upper_mark_eV": -1.0}}, "states_at_the_fermi_level_per_eV_per_atom": 1.05, "mean_states_per_eV_per_atom_in_ranges_from_the_fermi_level": {"−1.5 to 0 eV": 1.14, "−0.3 to 0 eV": 1.02, "0 to 0.3 eV": 1.12, "0 to 1.5 eV": 0.96}, "shares_at_the_fermi_level_percent": {"Pt 5d": 38, "Ru 4d": 31, "Rh 4d": 26, "the rest": 5}, "states_at_the_fermi_level_per_eV_per_atom_of_its_element": {"Ru 4d": 1.29, "Rh 4d": 1.09, "Pt 5d": 0.79}}, "structure": {"cell": {"a": 3.851, "c": 7.771}, "sites": [["Ru", "2a", 0, 0, 0], ["Rh", "2c", 0, 0.5, 0.25], ["Pt", "2b", 0, 0, 0.5], ["Pt", "2d", 0, 0.5, 0.75]], "relaxed_in": "r²SCAN", "starting_structure": "a calculated one from the Alexandria database"}, "ground_state": {"method": "r²SCAN", "program": "our DFT code", "energy_above_hull_meV_per_atom": 26, "magnetic_order": "none"}, "notes_on_the_results": {"notes": ["Within 1.5 eV of the Fermi level the density of states, per eV and atom and averaged over about 0.1 eV, is highest (1.77) at +0.50 eV. Within 1.5 eV of the Fermi level it is lowest (0.25) at the upper end of that range."]}, "run_times": {"this_property": ["Our DFT code, r²SCAN single point with density of states (4 atoms, 10×10×10 k-mesh, 19×19×19 k-mesh for the density of states): 80 s on 4 vCPUs (Intel Xeon)."]}}